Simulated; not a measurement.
{"formula": "NbV3W4", "space_group": "P4/mmm", "property": "plasma frequency and Fermi velocity", "method": {"name": "r²SCAN", "program": "The DFT code and BoltzTraP2 26.3.1", "known_error": "In our tests on 28 metals, its plasma frequencies missed the measured ones by 13% in the median and were mostly too high, most of all in the magnets Fe and FeSn, at 1.7 and 2.6 times the measured."}, "notes": ["BoltzTraP2 interpolated the bands from 168 irreducible k-points. The sums over the Fermi surface are at 300 K, without spin–orbit coupling. The plasma frequency is Drude's, unscreened. All electrons are taken to have one mean free path λ, which isn't calculated. Correlations that make electrons heavier are left out."], "values": {"plasma_frequency_eV": 7.28, "rms_fermi_velocity_1e5_m_per_s": 6.24, "resistivity_times_mean_free_path_1e-16_ohm_m2": 6.53, "lowest_plasma_frequency_eV": 7.21, "highest_plasma_frequency_eV": 7.41, "resistivity_times_mean_free_path_along_best_axis_1e-16_ohm_m2": 6.49, "resistivity_times_mean_free_path_along_worst_axis_1e-16_ohm_m2": 6.61}, "structure": {"cell": {"a": 4.394, "c": 6.227}, "sites": [["Nb", "1a", 0, 0, 0], ["V", "1b", 0, 0, 0.5], ["V", "1c", 0.5, 0.5, 0], ["V", "1d", 0.5, 0.5, 0.5], ["W", "4i", 0, 0.5, 0.2559]], "relaxed_in": "r²SCAN", "starting_structure": "a calculated one from the Alexandria database"}, "ground_state": {"method": "r²SCAN", "program": "dft", "energy_above_hull_meV_per_atom": 56, "magnetic_order": "none"}, "notes_on_the_results": {"notes": ["The plasma frequency is 7.21 eV in the ab plane and 7.41 along c, with a root mean square of 7.28. On their own k-mesh, these sums have 0.78 states per eV and atom at the Fermi level.", "The resistivity times λ is 6.49 × 10⁻¹⁶ Ω m² in the ab plane and 6.61 along c, with a harmonic mean of 6.53."]}, "run_times": {"this_property": ["r²SCAN single point with band energies, 2 runs (8 atoms, 392 k-points): 13 s (bands at 75 k-points) and 15 s (bands at 168 k-points) on 4 vCPUs (AMD EPYC).", "r²SCAN single point with band energies (8 atoms, 392 k-points, bands at 320 k-points): 11 s on 16 vCPUs (AMD EPYC).", "BoltzTraP2, band interpolation and Boltzmann transport, 2 runs (8 atoms, 10 bands): 17 s (75 irreducible k-points) and 18 s (168 irreducible k-points) on 4 vCPUs (Intel Xeon).", "Together these used 7.1 vCPU-minutes."]}}